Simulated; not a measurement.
{"series": "The ions of MoHₙF4, in the gas", "what_changes": "the number of H ligands, n", "about": "These values are gathered from the members' own records, and the series may have further members that aren't given here. A pair of members is compared in the methods that have both. The methods disagree on it if two put it in opposite orders, each by more than any stated margin, and it's otherwise too close to tell if one is within that margin. Signs are counted likewise. A percentage is null where the mean size is within the margin. Agreement between methods doesn't show that they're right.", "quantities": [{"quantity": "the vertical ionisation energy, in eV", "methods_and_checks": ["Single points in PySCF, in a triple-zeta basis with diffuse functions (quadruple zeta for CCSD(T)), on ωB97X-D3(BJ) structures, with a shared spin–orbit shift and, unless the value is vertical, zero-point energy. A member may never have been made. The check that follows covers only the members that are marked as within it. On 24 measured vertical ionisation energies of transition metals' compounds (d⁰ and d¹⁰ halides and oxides, metallocenes and two carbonyls), ωB97M-V is off by a mean of 0.22 eV (2.3%), which passes the limit of 5% that was set beforehand, as do its trends."], "members": [{"member": "MoF4", "note": "CCSD(T) is unsure, since its triples move it by 0.65 eV for this value.", "ωB97M-V": 10.12, "PBE0-D3(BJ)": 10.06, "r²SCAN-D4": 9.62, "B2GP-PLYP-D3(BJ)": 9.91, "CCSD(T)": 10.01}, {"member": "MoHF4", "note": "CCSD(T) is unsure, since its triples move it by 0.65 eV for this value.", "ωB97M-V": 10.42, "PBE0-D3(BJ)": 10.31, "r²SCAN-D4": 9.87, "B2GP-PLYP-D3(BJ)": 10.12, "CCSD(T)": 10.21}, {"member": "MoH2F4", "ωB97M-V": 12.05, "PBE0-D3(BJ)": 11.83, "r²SCAN-D4": 11.48, "B2GP-PLYP-D3(BJ)": 11.84, "CCSD(T)": 12.0}], "agreement": {"margin": 0.05, "all methods": {"on_each_member's_sign": {"agree": 3, "disagree": 0}, "on_each_pair's_order": {"agree": 3, "disagree": 0}}, "PBE0-D3(BJ) against ωB97M-V": {"on_each_member's_sign": {"agree": 3, "disagree": 0}, "on_each_pair's_order": {"agree": 3, "disagree": 0}, "mean_difference": -0.13, "mean_absolute_difference_as_percent_of_the_mean_size": 1.2, "mean_absolute_difference_in_changes_between_members_as_percent_of_their_mean_size": 8.3}, "r²SCAN-D4 against ωB97M-V": {"on_each_member's_sign": {"agree": 3, "disagree": 0}, "on_each_pair's_order": {"agree": 3, "disagree": 0}, "mean_difference": -0.54, "mean_absolute_difference_as_percent_of_the_mean_size": 5.0, "mean_absolute_difference_in_changes_between_members_as_percent_of_their_mean_size": 3.6}, "B2GP-PLYP-D3(BJ) against ωB97M-V": {"on_each_member's_sign": {"agree": 3, "disagree": 0}, "on_each_pair's_order": {"agree": 3, "disagree": 0}, "mean_difference": -0.24, "mean_absolute_difference_as_percent_of_the_mean_size": 2.2, "mean_absolute_difference_in_changes_between_members_as_percent_of_their_mean_size": 4.7}, "CCSD(T) against ωB97M-V": {"on_each_member's_sign": {"agree": 3, "disagree": 0}, "on_each_pair's_order": {"agree": 3, "disagree": 0}, "mean_difference": -0.123, "mean_absolute_difference_as_percent_of_the_mean_size": 1.1, "mean_absolute_difference_in_changes_between_members_as_percent_of_their_mean_size": 8.3}}}, {"quantity": "the adiabatic ionisation energy, in eV", "methods_and_checks": ["Single points in PySCF, in a triple-zeta basis with diffuse functions (quadruple zeta for CCSD(T)), on ωB97X-D3(BJ) structures, with a shared spin–orbit shift and, unless the value is vertical, zero-point energy. A member may never have been made. Each ion has the lowest form that any start reached. Other isomers weren't searched for, and may lie lower. The check that follows covers only the members that are marked as within it. On 23 measured adiabatic ionisation energies of transition metals' compounds (small oxides, carbonyls, Cp compounds and three monofluorides), ωB97M-V is off by a mean of 0.22 eV (2.9%), which passes the limit of 5% that was set beforehand, as do its trends."], "members": [{"member": "MoF4", "ωB97M-V": 9.56, "PBE0-D3(BJ)": 9.48, "r²SCAN-D4": 9.19, "B2GP-PLYP-D3(BJ)": 9.46, "CCSD(T)": 9.53}, {"member": "MoHF4", "note": "MoHF4⁺ has 1 stretched or broken Mo–H bond (2.77 Å) and 1 new F–H contact at a bonding distance (0.94 Å). So this value isn't comparable with an intact ion's. In ωB97M-V, MoHF4⁺ is a mixture of spins (⟨S²⟩ is 0.98, against 0.00 for a pure singlet), and no energy is corrected for that. The run of MoHF4⁺ with spin–orbit coupling didn't converge in its own spin, so its values lack that shift.", "ωB97M-V": 9.24, "PBE0-D3(BJ)": 9.31, "r²SCAN-D4": 9.58, "B2GP-PLYP-D3(BJ)": 9.36, "CCSD(T)": 9.36}, {"member": "MoH2F4", "note": "MoH2F4⁺ has 1 stretched or broken Mo–H bond (3.00 Å) and 1 new F–H contact at a bonding distance (0.94 Å). So this value isn't comparable with an intact ion's. The methods disagree on the form of MoH2F4⁺: another is lower in r²SCAN-D4 and B2GP-PLYP-D3(BJ), by up to 0.26 eV.", "ωB97M-V": 8.16, "PBE0-D3(BJ)": 8.24, "r²SCAN-D4": 8.5, "B2GP-PLYP-D3(BJ)": 8.23, "CCSD(T)": 8.24}], "agreement": {"margin": 0.05, "all methods": {"on_each_member's_sign": {"agree": 3, "disagree": 0}, "on_each_pair's_order": {"agree": 2, "disagree": 1}}, "PBE0-D3(BJ) against ωB97M-V": {"on_each_member's_sign": {"agree": 3, "disagree": 0}, "on_each_pair's_order": {"agree": 3, "disagree": 0}, "mean_difference": 0.0233, "mean_absolute_difference_as_percent_of_the_mean_size": 0.9, "mean_absolute_difference_in_changes_between_members_as_percent_of_their_mean_size": 11.4}, "r²SCAN-D4 against ωB97M-V": {"on_each_member's_sign": {"agree": 3, "disagree": 0}, "on_each_pair's_order": {"agree": 2, "disagree": 1}, "mean_difference": 0.103, "mean_absolute_difference_as_percent_of_the_mean_size": 3.9, "mean_absolute_difference_in_changes_between_members_as_percent_of_their_mean_size": 50.7}, "B2GP-PLYP-D3(BJ) against ωB97M-V": {"on_each_member's_sign": {"agree": 3, "disagree": 0}, "on_each_pair's_order": {"agree": 3, "disagree": 0}, "mean_difference": 0.03, "mean_absolute_difference_as_percent_of_the_mean_size": 1.1, "mean_absolute_difference_in_changes_between_members_as_percent_of_their_mean_size": 15.7}, "CCSD(T) against ωB97M-V": {"on_each_member's_sign": {"agree": 3, "disagree": 0}, "on_each_pair's_order": {"agree": 3, "disagree": 0}, "mean_difference": 0.0567, "mean_absolute_difference_as_percent_of_the_mean_size": 0.9, "mean_absolute_difference_in_changes_between_members_as_percent_of_their_mean_size": 10.7}}}, {"quantity": "the adiabatic electron affinity, in eV", "methods_and_checks": ["Single points in PySCF, in a triple-zeta basis with diffuse functions (quadruple zeta for CCSD(T)), on ωB97X-D3(BJ) structures, with a shared spin–orbit shift and, unless the value is vertical, zero-point energy. A member may never have been made. Each ion has the lowest form that any start reached. Other isomers weren't searched for, and may lie lower. The check that follows covers only the members that are marked as within it. On 36 measured adiabatic electron affinities of transition metals' compounds (mostly oxides and carbonyls, with only two halides), ωB97M-V is off by a mean of 0.20 eV (9.8%), which passes the limit of 12% that was set beforehand, as do its trends."], "members": [{"member": "MoF4", "ωB97M-V": 2.45, "PBE0-D3(BJ)": 2.32, "r²SCAN-D4": 2.22, "B2GP-PLYP-D3(BJ)": 2.4, "CCSD(T)": 2.54}, {"member": "MoHF4", "ωB97M-V": 3.21, "PBE0-D3(BJ)": 3.07, "r²SCAN-D4": 2.88, "B2GP-PLYP-D3(BJ)": 3.14, "CCSD(T)": 3.23}, {"member": "MoH2F4", "ωB97M-V": 3.43, "PBE0-D3(BJ)": 3.28, "r²SCAN-D4": 3.03, "B2GP-PLYP-D3(BJ)": 3.33, "CCSD(T)": 3.42}], "agreement": {"margin": 0.05, "all methods": {"on_each_member's_sign": {"agree": 3, "disagree": 0}, "on_each_pair's_order": {"agree": 3, "disagree": 0}}, "PBE0-D3(BJ) against ωB97M-V": {"on_each_member's_sign": {"agree": 3, "disagree": 0}, "on_each_pair's_order": {"agree": 3, "disagree": 0}, "mean_difference": -0.14, "mean_absolute_difference_as_percent_of_the_mean_size": 4.6, "mean_absolute_difference_in_changes_between_members_as_percent_of_their_mean_size": 2.0}, "r²SCAN-D4 against ωB97M-V": {"on_each_member's_sign": {"agree": 3, "disagree": 0}, "on_each_pair's_order": {"agree": 3, "disagree": 0}, "mean_difference": -0.32, "mean_absolute_difference_as_percent_of_the_mean_size": 10.6, "mean_absolute_difference_in_changes_between_members_as_percent_of_their_mean_size": 17.3}, "B2GP-PLYP-D3(BJ) against ωB97M-V": {"on_each_member's_sign": {"agree": 3, "disagree": 0}, "on_each_pair's_order": {"agree": 3, "disagree": 0}, "mean_difference": -0.0733, "mean_absolute_difference_as_percent_of_the_mean_size": 2.4, "mean_absolute_difference_in_changes_between_members_as_percent_of_their_mean_size": 5.1}, "CCSD(T) against ωB97M-V": {"on_each_member's_sign": {"agree": 3, "disagree": 0}, "on_each_pair's_order": {"agree": 3, "disagree": 0}, "mean_difference": 0.0333, "mean_absolute_difference_as_percent_of_the_mean_size": 1.3, "mean_absolute_difference_in_changes_between_members_as_percent_of_their_mean_size": 10.2}}}, {"quantity": "the peak of the total cross section for ionisation by electrons, in Å²", "methods_and_checks": ["The binary-encounter-Bethe (BEB) model, on PySCF's Hartree–Fock orbitals with its threshold moved to DFT's ionisation energy, or on G₀W₀'s levels from ωB97X-D3(BJ). Both have core potentials beyond Ne. On 1 measured peak cross section of a transition metal's compound, BEB on Hartree–Fock's levels is off by 0.30 Å² (2.0%), but that is too few to judge."], "members": [{"member": "MoF4", "BEB on Hartree–Fock's levels": 7.47, "BEB on G₀W₀'s levels": 9.13}, {"member": "MoHF4", "BEB on Hartree–Fock's levels": 7.58, "BEB on G₀W₀'s levels": 9.38}, {"member": "MoH2F4", "BEB on Hartree–Fock's levels": 8.04, "BEB on G₀W₀'s levels": 9.87}], "agreement": {"BEB on G₀W₀'s levels against BEB on Hartree–Fock's levels": {"on_each_member's_sign": {"agree": 3, "disagree": 0}, "on_each_pair's_order": {"agree": 3, "disagree": 0}, "mean_difference": 1.76, "mean_absolute_difference_as_percent_of_the_mean_size": 22.9, "mean_absolute_difference_in_changes_between_members_as_percent_of_their_mean_size": 29.8}}}, {"quantity": "the mean static electronic polarisability, in Å³", "methods_and_checks": ["ωB97M-V without its VV10 term, in PySCF, with all electrons in x2c-TZVPPall and diffuse functions. The polarisability is the electronic part alone, from the dipole in small static fields. The check that follows covers only the members that are marked as within it. On 16 measured polarisabilities (of hydrides, halides, three metallocenes and OsO4), ωB97M-V is off by a mean of 0.31 Å³ (3.6%), which passes the limit of 6% that was set beforehand, as do its trends."], "members": [{"member": "MoF4", "ωB97M-V": 5.59}, {"member": "MoHF4", "ωB97M-V": 6.43}, {"member": "MoH2F4", "ωB97M-V": 6.88}]}]}